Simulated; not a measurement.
{"formula": "MnHCl4", "space_group": "C2/c", "property": "relaxed structure and formation energy", "method": {"name": "r²SCAN+U+rVV10 (U = 1.7 eV on Mn)", "program": "dft", "known_error": "On oxides and halides with a U in our tests, it missed measured formation enthalpies by 0.03 eV per atom and volumes by 2% on average. Its competing phases and elements may have used any of our builds. Put on one zero, their energies agreed within 0.13 meV per atom in nine of ten, but about one magnetic run in fifty ended in another state."}, "notes": ["A learned potential took the relaxation's first steps, and DFT finished it. No distortion of lower symmetry was looked for, except any that an order of spins or orbitals brings, so the crystal may be unstable against one.", "The hull is built from a list of measured and predicted phases of these elements, in the same method. Most of those were relaxed by a learned potential and then loosely by DFT, which in a few left the potential's cell as it was.", "The energies of the metals with a U, and of O₂, F₂ and Cl₂, each have a shift that is fitted to measured formation enthalpies.", "A label such as Cl1 counts that element's sites, in the structure's order.", "The formation energy is relative to Mn's fitted energy, H₂ molecules and Cl₂'s fitted energy.", "Our list of phases has no other structure of this formula, so none was compared.", "Its gap is called direct or indirect in the zone of the magnetic cell, which is twice as large as the crystal's primitive cell and folds its bands.", "In our tests on five chlorides and bromides, the gap in r²SCAN with a U was up to 1.5 eV too narrow.", "r²SCAN+U+rVV10 can choose the wrong magnetic order, or give one to a crystal that really has none."], "caution": "Some of these results are doubtful; see the notes after them.", "values": {"formation_energy_eV_per_atom": -0.964, "energy_above_hull_meV_per_atom": 63, "band_gap_eV": 0.66, "gap_is_direct": false, "least_direct_gap_eV": 0.67, "density_g_per_cm3": 2.28, "volume_Å3_per_atom": 23.96, "magnetic_order": "antiferromagnetic", "kind_of_order_is_decided_in_this_method": true, "net_moment_μB_per_formula_unit": 0.0, "dimensions_of_bonding": 2, "is_polar": false, "nearest_neighbours_Å": {"H–Cl": 1.55, "Mn–Cl": 2.26}, "neighbours": {"Mn": "6 Cl (2 at 2.26, 2 at 2.42 and 2 at 2.53 Å) [MnCl₆ octahedron, uneven bonds, angles 85 to 93°]", "H": "2 Cl at 1.55 Å (175° apart)", "Cl1": "2 Mn at 2.26 and 2.53 Å (95° apart)", "Cl2": "1 H at 1.55 Å and 1 Mn at 2.42 Å"}, "shortest_distances_of_other_pairs_Å": {"Mn–Mn": 3.55}, "lowest_mixture_of_other_formulas": [{"formula": "MnCl3", "space_group": "P-1", "share_of_atoms": 0.667, "formation_energy_eV_per_atom": -1.253, "structure_is_by_analogy": true}, {"formula": "HCl", "space_group": "Cmc2_1", "share_of_atoms": 0.333, "formation_energy_eV_per_atom": -0.576, "structure_is_from": "the Materials Project"}], "energy_above_that_mixture_meV_per_atom": 63}, "structure": {"cell": {"a": 5.643, "b": 17.145, "c": 5.972, "beta": 95.69}, "sites": [["Mn", "4e", 0, 0.056, 0.25], ["H", "4e", 0, 0.649, 0.25], ["Cl", "8f", 0.2326, 0.0515, 0.5806], ["Cl", "8f", 0.244, 0.347, 0.8954]], "relaxed_in": "r²SCAN+U+rVV10 (U = 1.7 eV on Mn)", "before_relaxation": {"source": "a calculated one from the Alexandria database", "space_group": "C2/c", "cell": {"a": 5.832, "b": 17.587, "c": 6.091, "beta": 96.15}, "sites": [["Mn", "4e", 0, 0.0567, 0.25], ["H", "4e", 0, 0.6454, 0.25], ["Cl", "8f", 0.2213, 0.0494, 0.5782], ["Cl", "8f", 0.2458, 0.3493, 0.8795]]}}, "notes_on_the_results": {"notes": ["Through its 6 Cl, Mn shares edges with 2 Mn.", "The strongest bonds, judged by their lengths, form layers, and the shortest contact between those is Cl–Cl at 3.55 Å.", "Occupations of the d shells' natural orbitals, out of 1 for each spin, with U = 1.7 eV on Mn: Mn, majority 1.00 × 3, 0.99, 0.61 and minority 0.24, 0.15, 0.06 × 2, 0.05.", "The electrons with a U may settle in several states, and this is the lowest that a search found in this cell."]}, "run_times": {"relaxation_and_ground_state": ["The learned potential PET-OMat, first guess at the structure, which DFT may not use (12 atoms): 8 s on 4 vCPUs (Intel Xeon).", "r²SCAN+U+rVV10 single point, 2 runs (12 atoms, 36 k-points, spin-polarised): 26 to 27 s each on 4 vCPUs (Intel Xeon).", "r²SCAN+U+rVV10 single point, 17 runs (spin-polarised): from 8 s (12 atoms, 90 k-points, light settings) to 65 s (24 atoms, 40 k-points, light settings) on 16 vCPUs (Intel Xeon), summing to 5.3 min.", "r²SCAN+U+rVV10 search for the lowest filling of the orbitals, 2 runs (spin-polarised, light settings): 53 s (24 atoms, 9 k-points) and 68 s (12 atoms, 10 k-points) on 4 vCPUs (Intel Xeon).", "r²SCAN+U+rVV10 relaxation, 5 runs (spin-polarised): from 26 s (12 atoms, 135 k-points, 2 steps) to 59 s (24 atoms, 32 k-points, 7 steps) on 16 vCPUs (Intel Xeon), summing to 2.9 min.", "r²SCAN+U+rVV10 single point with band energies, 2 runs (24 atoms, 96 k-points, spin-polarised): 57 s (bands at 99 k-points) and 71 s (bands at 28 k-points) on 16 vCPUs (Intel Xeon).", "Together these used 2.9 vCPU-hours."]}}